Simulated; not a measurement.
{"material": "amorphous Sb₅Se₉₅", "nominal_atomic_percent": {"Sb": 5.0, "Se": 95.0}, "how_its_cells_were_made": "A learned potential (a NEP) cooled 6 melts of about 99 atoms (starting temperature 1200 K) at 0.7 K/ps, under 0.3 GPa, and another, PET-MAD, annealed them. VASP, in r²SCAN+rVV10 without spin, then relaxed each glass's atoms and volume at 0 K. The melts were cooled under a load, which was chosen to bring six trial glasses near their measured densities. So fast a quench leaves more disorder than a real glass has, and the composition may really crystallise or unmix.", "cell": "Number 5 of 6. One cell's values scatter about the glass's.", "atoms_in_the_cell": {"Sb": 4, "Se": 94}, "structure": {"method": "A learned potential's quench, last relaxed in r²SCAN+rVV10 by our DFT code.", "cubic_cell_side_angstrom": 14.498, "positions_angstrom": {"Sb": [[0.65, 9.89, 12.15], [14.18, 11.92, 4.34], [13.17, 12.21, 8.1], [9.25, 7.21, 0.07]], "Se": [[3.62, 2.16, 7.0], [4.11, 9.51, 10.52], [3.82, 6.3, 6.13], [9.9, 7.54, 5.38], [9.8, 1.25, 14.09], [7.15, 10.41, 8.04], [6.17, 8.41, 10.68], [8.98, 4.12, 6.74], [6.56, 12.71, 4.04], [10.86, 12.06, 11.12], [11.03, 14.04, 6.94], [13.01, 10.01, 13.7], [12.47, 10.27, 6.45], [4.03, 13.64, 10.88], [10.74, 8.31, 11.92], [11.85, 2.64, 4.66], [9.06, 11.5, 12.66], [9.47, 9.63, 8.59], [13.52, 9.46, 10.11], [6.81, 14.46, 12.83], [14.38, 13.64, 6.27], [5.87, 4.18, 9.07], [13.97, 13.46, 0.78], [12.52, 6.41, 0.03], [2.94, 0.78, 0.84], [8.55, 10.63, 1.79], [0.07, 0.7, 9.62], [9.06, 7.07, 10.73], [0.68, 12.49, 11.78], [3.76, 2.03, 2.59], [13.27, 6.76, 8.49], [1.27, 5.64, 2.91], [2.01, 11.02, 5.11], [13.64, 8.47, 0.81], [5.28, 6.39, 3.02], [3.6, 2.33, 13.61], [6.13, 1.52, 2.37], [9.5, 2.61, 5.04], [3.11, 8.13, 0.37], [10.47, 10.8, 5.26], [1.06, 4.31, 5.02], [8.19, 4.18, 2.16], [1.85, 8.85, 4.19], [9.53, 7.51, 7.7], [12.2, 6.8, 5.16], [1.35, 4.03, 8.77], [5.8, 3.01, 6.97], [10.18, 14.12, 10.29], [10.38, 9.23, 1.37], [2.21, 12.28, 10.0], [12.52, 6.74, 12.25], [2.2, 1.79, 11.86], [9.03, 4.92, 11.63], [12.18, 4.17, 2.91], [4.58, 12.29, 2.95], [0.19, 2.94, 12.5], [14.13, 5.14, 9.94], [0.05, 2.29, 7.87], [5.92, 7.28, 12.75], [7.45, 9.55, 3.58], [12.46, 5.22, 6.8], [10.6, 3.83, 10.21], [11.74, 12.9, 1.17], [9.08, 6.37, 2.52], [7.12, 12.33, 11.72], [6.58, 0.59, 4.43], [6.39, 8.99, 6.46], [5.23, 13.65, 8.85], [2.07, 10.23, 0.61], [3.39, 11.95, 14.06], [0.77, 2.3, 4.12], [10.71, 13.1, 4.81], [1.74, 7.47, 6.08], [1.77, 6.77, 13.44], [3.87, 14.31, 7.1], [0.54, 13.93, 2.83], [5.44, 2.69, 10.76], [5.24, 7.21, 7.71], [11.4, 3.14, 13.94], [13.2, 1.44, 11.38], [5.4, 11.91, 0.69], [3.0, 6.17, 11.54], [5.32, 8.76, 2.96], [12.93, 2.8, 1.15], [9.06, 13.59, 8.29], [9.32, 2.71, 8.65], [7.06, 4.55, 0.18], [0.45, 10.23, 8.39], [2.6, 7.77, 9.89], [7.56, 1.7, 11.49], [1.34, 4.04, 1.42], [7.08, 8.66, 14.24], [10.38, 0.31, 1.6], [4.92, 5.39, 0.97]]}}, "density": {"method": "The volume that VASP's r²SCAN+rVV10 gave after the learned potential's quench.", "known_error": "It was about 4% under the measured density in 32 chalcogenide glasses and films.", "g_per_cm3": 4.31}, "thermal_conductivity": {"method": "Calculated by the harmonic theory of Allen and Feldman, in r²SCAN+rVV10 without spin, by our plane-wave PAW DFT code. That relaxed the cell's atoms again at its volume, to 0.003 eV/Å, and found its force constants by perturbation theory, at 300 eV and Γ. They were interpolated to 4×4×4 wavevectors, with the long-ranged forces of the Born charges. A mode's diffusivity sums its couplings to the others by the heat flux, and we gave that sum's delta function a Gaussian's standard deviation of 0.34 meV, which is four spacings of the lower half of the modes. The modes have Bose–Einstein statistics, and the structure is frozen at every temperature. Anharmonicity, the long free paths of sound waves, any electrons' heat and a film's interfaces are left out.", "known_error": "It usually reads low, and it failed its check on changes. For about 35 chalcogenide glasses and films at room temperature, it gave a median of about 0.75 of the measured value, and 0.6 to 1.15 for eight in ten. Most bulk selenides read about 0.7, as did Ge₂Sb₂Te₅, the best-measured film, while one laboratory's films and two Te-rich glasses mostly read high. It followed the changes among bulk Ge–Ga–Se glasses, but among like tellurides it did worse than assuming none. Other temperatures are unchecked, and many such glasses soften or crystallise below 600 K.", "cautions": ["Some of these results are doubtful; see the notes after them."], "at_300_k_w_per_m_k": 0.121, "along_x_y_and_z_at_300_k_w_per_m_k": [0.117, 0.124, 0.122], "by_temperature_w_per_m_k": {"100 K": 0.114, "150 K": 0.118, "200 K": 0.12, "250 K": 0.12, "300 K": 0.121, "400 K": 0.121, "500 K": 0.121, "600 K": 0.122}, "notes_on_the_results": {"cautions": ["In this cell, some interpolated modes away from Γ are imaginary, and are left out."]}}, "dielectric_response": {"method": "Perturbation theory in r²SCAN+rVV10 by our DFT code, on one shifted k-point, with the ions' part from the harmonic modes at Γ. One soft mode can dominate that part in a cell.", "known_error": "These weren't checked against measurements, and defect levels in a quenched cell's gap can inflate them. In 99 chalcogenide cells the electronic constant was a median 6% above that of a method in VASP, and the static one 9%.", "electronic_dielectric_constant": 7.9, "static_dielectric_constant": 9.83, "mean_born_charges_e": {"Sb": 2.67, "Se": -0.11}}, "run_times": ["r²SCAN+rVV10 relaxation, perturbation theory with a field and Allen–Feldman sums in our DFT code (98 atoms): 1,179 s on 16 vCPUs (AMD EPYC)."]}